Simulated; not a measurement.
{"formula": "NiAsS", "space_group": "P2_13", "property": "magnetocrystalline anisotropy and orbital moments", "method": {"name": "r²SCAN with spin–orbit coupling, by second variation with a local stand-in for r²SCAN's exchange–correlation kernel in the spins' response", "program": "dft", "known_error": "We haven't tested its orbital moments against measurements."}, "notes": ["Orbital moments are means over a site's atoms, within atomic spheres, in second variation, and positive where parallel to the atom's spin.", "The finest k-mesh has 250 points, with 107 empty bands and a smearing of 0.1 eV."], "caution": "The crystal's structure or ground state is in some doubt; see the notes after the results.", "values": {"anisotropy_constant_MJ_per_m3": null, "spin_magnetisation_T": 0.09, "orbital_moments_μB": {"spins along a": {"Ni": 0.017}}}, "structure": {"cell": {"a": 5.676}, "sites": [["Ni", "4a", 0.2552, 0.2552, 0.2552], ["As", "4a", 0.6311, 0.6311, 0.6311], ["S", "4a", 0.8649, 0.8649, 0.8649]], "relaxed_in": "r²SCAN", "starting_structure": "a measured one from the Crystallography Open Database"}, "ground_state": {"method": "r²SCAN", "program": "dft", "energy_above_hull_meV_per_atom": 0, "magnetic_order": "ferromagnetic", "kind_of_order_is_decided_in_this_method": false}, "notes_on_the_results": {"notes": ["Spin–orbit coupling is added to the collinear state by second variation. In r²SCAN the spin moments within atomic spheres are Ni 0.31, S 0.05 μB.", "The crystal and its order are cubic, so to second order in the coupling no direction is favoured. The fourth-order constant that is left isn't calculated. In a metal it is usually some hundredths of a MJ/m³, but can be much more where an atom has a large orbital moment.", "The remaining notes are on the crystal's structure and ground state.", "The magnetic order is undecided, since the lowest states are too close to rank with confidence. DFT often gives a metal weak moments that the real one lacks, so this one's may not be real."]}, "run_times": {"this_property": ["r²SCAN single point with force-theorem magnetic anisotropy (12 atoms, 250 k-points, spin-polarised): 5.4 min on 4 vCPUs (AMD EPYC)."]}}